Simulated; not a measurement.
{"formula": "La12Co5In", "space_group": "Immm", "property": "electric field gradients and quadrupole couplings", "method": {"name": "r²SCAN", "program": "dft", "known_error": "In our tests on 74 crystals, none a known magnet or with a U, 83 quadrupole couplings lay typically 10% from the measured ones, but small ones can be far off, and in four salts with nearly degenerate d orbitals Fe's Mössbauer splittings were mostly 1.6 to 3 times too large."}, "notes": ["The gradients are for atoms at rest. Vzz is the tensor's principal value of largest size. A coupling is the size of eQVzz/h, for the isotope's tabulated quadrupole moment Q (Stone, IAEA, INDC(NDS)-0833, 2021). A site's number counts its element's sites in the structure's order.", "Spin–orbit coupling is left out, which can move the gradients at and beside In. In our tests it moved some heavy elements' by next to nothing, and Bi's in Bi₂Se₃ by over half.", "The gradients are those of the magnetic state, whose order, uneven filling of the orbitals or slight distortion can give a site a gradient or an asymmetry that the structure's symmetry forbids. Where it makes a site's atoms differ, the largest is given. An NQR line leaves out the hyperfine field of that order, which would split it.", "The remaining notes are on the crystal's structure and ground state.", "r²SCAN puts the magnetic metals Cr, Fe and Co too low in energy beside many of their compounds, so one that has been made can seem unstable, most of all where that element is among its competing phases.", "r²SCAN can give a metal moments that are too large, or that the real one lacks, and can choose the wrong order."], "caution": "Some of these results are doubtful; see the notes after them.", "structure": {"cell": {"a": 9.806, "b": 10.118, "c": 10.38}, "sites": [["La", "8l", 0, 0.1887, 0.2143], ["La", "8m", 0.3183, 0, 0.3281], ["La", "8n", 0.2907, 0.1767, 0], ["Co", "2a", 0, 0, 0], ["Co", "4g", 0, 0.3323, 0], ["Co", "4j", 0.5, 0, 0.1125], ["In", "2c", 0.5, 0.5, 0]], "relaxed_in": "r²SCAN", "starting_structure": "a calculated one from the Alexandria database"}, "values": {"sites": {"La1": {"Vzz_1e21_V_per_m2": 5.58, "asymmetry": 0.87, "isotope": "139La", "quadrupole_coupling_size_MHz": 27.8, "highest_NQR_line_MHz": 5.48}, "La2": {"Vzz_1e21_V_per_m2": 2.0, "asymmetry": 0.59, "isotope": "139La", "quadrupole_coupling_size_MHz": 9.97, "highest_NQR_line_MHz": 2.06}, "La3": {"Vzz_1e21_V_per_m2": -8.42, "asymmetry": 0.91, "isotope": "139La", "quadrupole_coupling_size_MHz": 42.0, "highest_NQR_line_MHz": 8.19}, "Co1": {"Vzz_1e21_V_per_m2": -5.81, "asymmetry": 0.25, "isotope": "59Co", "quadrupole_coupling_size_MHz": 59.0, "highest_NQR_line_MHz": 12.6}, "Co2": {"Vzz_1e21_V_per_m2": -6.32, "asymmetry": 0.44, "isotope": "59Co", "quadrupole_coupling_size_MHz": 64.2, "highest_NQR_line_MHz": 13.5}, "Co3": {"Vzz_1e21_V_per_m2": 0.53, "asymmetry": 0.94, "isotope": "59Co", "quadrupole_coupling_size_MHz": 5.42, "highest_NQR_line_MHz": 1.05}, "In": {"Vzz_1e21_V_per_m2": 1.49, "asymmetry": 0.39, "Vzz_axis": "along b", "isotope": "115In", "quadrupole_coupling_size_MHz": 27.8, "highest_NQR_line_MHz": 4.57}}}, "ground_state": {"method": "r²SCAN", "program": "dft", "energy_above_hull_meV_per_atom": 32, "magnetic_order": "ferrimagnetic"}, "notes_on_the_results": {"notes": ["By Löwdin's projections, In's p orbital along the axis of Vzz holds 0.85 electrons, and the two across it 0.81 each on average. These counts move charge from anions to cations, so they compare only between sites with like neighbours, and to about 0.03 electron. In our tests an imbalance of under 0.2 electron followed the gradient poorly.", "At La1, La2, La3, Co1, Co2 and Co3, a coarser mesh of k-points may change the gradient by up to a quarter, or by 0.04 × 10²¹ V/m² where it is small.", "Where the asymmetry is near 1, Vzz's sign and axis say little."]}, "run_times": {"this_property": ["r²SCAN single point with electric field gradients, 2 runs (18 atoms, spin-polarised): 3.8 min (192 k-points) and 5.1 min (384 k-points) on 16 vCPUs (Intel Xeon).", "r²SCAN single point (18 atoms, 192 k-points, spin-polarised): 3.4 min on 16 vCPUs (Intel Xeon).", "Together these used 3.3 vCPU-hours."]}}